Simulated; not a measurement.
{"formula": "Lu(BH4)3", "space_group": "Fm-3c", "property": "effective masses", "method": {"name": "r²SCAN without spin–orbit coupling or phonons, as the bare bands' conductivity masses, averaged over each edge's carriers at 300 K", "program": "The DFT code and BoltzTraP2 26.3.1", "known_error": "In our tests against HSE06 with spin–orbit coupling, r²SCAN's mean masses were 8% off for the electrons of 12 semiconductors and 13% off for the holes of nine, which were mostly too light."}, "notes": ["The distance to the next band is the least at one k-point, among the states within 0.1 eV of the edge.", "The remaining notes are on the crystal's structure and ground state.", "The gap in r²SCAN is typically 20 to 30% too narrow, by our tests."], "structure": {"cell": {"a": 10.759}, "sites": [["Lu", "8b", 0, 0, 0], ["B", "24c", 0.25, 0, 0], ["H", "96i", 0, 0.0946, 0.1874]], "relaxed_in": "r²SCAN", "starting_structure": "a calculated one from the Materials Project"}, "values": {"electron_mass_mₑ": 0.69, "electron_density_of_states_mass_mₑ": 3.3, "effective_density_of_conduction_states_at_300_K_per_cm3": 1.5e+20, "conduction_bottom_at": "Γ", "distance_to_the_next_conduction_band_eV": 0.0, "hole_mass_mₑ": 1.3, "hole_density_of_states_mass_mₑ": 2.7, "effective_density_of_valence_states_at_300_K_per_cm3": 1.1e+20, "valence_top_at": "Γ", "distance_to_the_next_valence_band_eV": 0.0}, "ground_state": {"method": "r²SCAN", "program": "dft", "energy_above_hull_meV_per_atom": 0, "magnetic_order": "none"}, "notes_on_the_results": {"notes": ["Three bands meet at the conduction bottom, to within 5 meV.", "Three bands meet at the valence top, to within 5 meV."]}, "run_times": {"this_property": ["r²SCAN single point with band energies, 2 runs (32 atoms, 3×3×3 k-mesh): 6 s (bands at 1 k-point) and 7 s (bands at 16 k-points) on 4 vCPUs (AMD EPYC).", "r²SCAN single point with band energies, 5 runs (32 atoms, 3×3×3 k-mesh): from 7 s (bands at 177 k-points) to 12 s (bands at 320 k-points) on 16 vCPUs (AMD EPYC), summing to 46 s.", "BoltzTraP2, band interpolation and Boltzmann transport (32 atoms, 9 bands, 361 irreducible k-points): 11 s on 4 vCPUs (Intel Xeon).", "Together these used 14 vCPU-minutes."]}}